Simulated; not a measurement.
{"formula": "Sr2SnO4", "space_group": "P4_2/ncm", "property": "lattice thermal conductivity", "of": {"temperature_K": 300}, "method": {"name": "the phonons' Boltzmann equation with three-phonon, four-phonon and isotope scattering, and wave-like tunnelling between branches, on forces from r²SCAN", "program": "The DFT code, phono3py 4.13 and FourPhonon 1.3, with our own scripts for the force constants", "known_error": "In our test of r²SCAN near 300 K on 7 crystals with such strongly damped phonons, it was typically a factor of 1.4 from the measured value, and mostly too low."}, "notes": ["The crystal is taken as perfectly ordered, and any mixing of its elements on one kind of site, as in a solid solution, would usually lower the conductivity, and greatly if their masses differ widely.", "The conductivity is a mean over directions, for the perfect lattice as it is at 0 K, whether or not that survives to this temperature.", "The force constants were fitted to the forces in 50 randomly displaced supercells, with Born charges found by perturbation theory with r²SCAN.", "The strongest bonds set the cubic forces' share, which says little of a loosely held atom.", "The carriers' medians are weighted by the heat that each mode carries, and that of the free path needn't be the product of the other two. These medians follow whichever modes still carry the heat, so more scattering can raise them.", "Branches are counted from the lowest at each wavevector.", "The phonons' mesh has 243 wavevectors, and a listed mode's share of the heat is that of all its equivalent wavevectors together. The modes nearest Γ also stand for the longer waves that the mesh misses, so their shares, and those of the lowest frequencies, depend on the mesh.", "Tunnelling between branches is in the conductivity, and is left out of the shares of the heat and of the medians.", "The grains' walls are taken to scatter every phonon. The values by axis within one grain have the bulk crystal's tunnelling.", "An element's sites are numbered in the order in which the structure lists them.", "Wavevectors q are in the reciprocal axes of the conventional cell.", "The values leave out spin–orbit coupling.", "The remaining notes are on the crystal's structure and ground state.", "The gap in r²SCAN is typically 20 to 30% too narrow, by our tests."], "caution": "Some of these results are doubtful; see the notes after them.", "structure": {"origin_choice": 2, "cell": {"a": 5.773, "c": 12.502}, "sites": [["Sr", "8i", 0.0116, 0.0116, 0.1468], ["Sn", "4c", 0, 0, 0.5], ["O", "4a", 0.75, 0.25, 0], ["O", "4e", 0.25, 0.25, 0.4753], ["O", "8i", 0.0364, 0.0364, 0.6628]], "relaxed_in": "r²SCAN", "starting_structure": "a calculated one from the Materials Project"}, "values": {"conductivity_W_per_m_K": 2.4, "conductivity_by_axis_W_per_m_K": {"a": 2.8, "b": 2.8, "c": 1.6}, "isotopically_pure_conductivity_W_per_m_K": 2.4, "conductivity_in_100_nm_grains_W_per_m_K": 2.1, "conductivity_by_axis_within_one_100_nm_grain_W_per_m_K": {"a": 2.4, "b": 2.4, "c": 1.5}, "frequency_below_which_heat_is_carried_in_100_nm_grains_cm-1": {"50%": 90, "90%": 386}, "percent_of_heat_by_the_lowest_three_branches_in_100_nm_grains": 40, "lattice_thermal_diffusivity_mm2_per_s": 1.0, "isochoric_heat_capacity_MJ_per_m3_K": 2.32, "heat_carriers": {"median_free_path_nm": 4.9, "median_speed_km_per_s": 2.7, "median_lifetime_ps": 2.6, "percent_of_heat_capacity_that_carries_half_the_heat": 2.5}, "frequency_below_which_heat_is_carried_cm-1": {"50%": 73, "90%": 353}, "percent_of_heat_by_frequency_cm-1": {"0 to 100": 59, "100 to 200": 17, "200 to 300": 9, "300 to 400": 6, "400 to 500": 0, "500 to 600": 5, "over 600": 3}, "percent_of_heat_by_branch": {"1": 14, "2": 22, "3": 12, "4": 4, "5": 3, "6": 2, "7 to 84": 44}, "modes_that_carry_the_most_heat": [{"branch": 2, "at": "q = (1/9, 0, 0)", "equivalent_wavevectors": 4, "frequency_cm-1": 24, "speed_km_per_s": 3.6, "lifetime_ps": 29, "percent_of_heat": 5.1}, {"branch": 1, "at": "q = (1/9, 0, 0)", "equivalent_wavevectors": 4, "frequency_cm-1": 21, "speed_km_per_s": 3.2, "lifetime_ps": 28, "percent_of_heat": 4.0}, {"branch": 3, "at": "q = (1/9, 1/9, 0)", "equivalent_wavevectors": 4, "frequency_cm-1": 53, "speed_km_per_s": 5.3, "lifetime_ps": 10, "percent_of_heat": 3.6}, {"branch": 2, "at": "q = (1/9, 0, 1/3)", "equivalent_wavevectors": 8, "frequency_cm-1": 37, "speed_km_per_s": 3.3, "lifetime_ps": 8.2, "percent_of_heat": 2.9}, {"branch": 2, "at": "q = (1/9, 1/9, 0)", "equivalent_wavevectors": 4, "frequency_cm-1": 29, "speed_km_per_s": 3.3, "lifetime_ps": 16, "percent_of_heat": 2.2}, {"branch": 1, "at": "q = (1/9, 0, 1/3)", "equivalent_wavevectors": 8, "frequency_cm-1": 32, "speed_km_per_s": 2.9, "lifetime_ps": 8.1, "percent_of_heat": 2.2}, {"branch": 2, "at": "q = (2/9, 1/9, 0)", "equivalent_wavevectors": 8, "frequency_cm-1": 46, "speed_km_per_s": 3.1, "lifetime_ps": 10, "percent_of_heat": 2.1}, {"branch": 3, "at": "q = (1/9, 0, 0)", "equivalent_wavevectors": 4, "frequency_cm-1": 33, "speed_km_per_s": 4.8, "lifetime_ps": 6.4, "percent_of_heat": 2.1}], "heat_capacity_weighted_anharmonic_linewidth_percent_of_frequency": 4.2, "cubic_forces_at_classical_thermal_displacements_percent_of_harmonic": 15, "four_phonon_percent_of_heat_carrying_phonons_scattering": 13, "tunnelling_percent_of_conductivity": 23}, "ground_state": {"method": "r²SCAN", "program": "dft", "energy_above_hull_meV_per_atom": 0, "magnetic_order": "none"}, "notes_on_the_results": {"notes": ["The conductivity would be 15% higher without four-phonon scattering, and 1% lower in the relaxation-time approximation.", "Our own correction for the longest sound waves, which phono3py's mesh samples poorly, gives 7% of the conductivity.", "Tunnelling isn't calculated again for the mean values without four-phonon scattering, with one isotope of each element and in grains, but is held at 0.55 W/(m K).", "By the fitted force constants, the lowest optical mode at Γ is 54 cm⁻¹, moving the atoms mostly perpendicular to c, with 73% of its kinetic energy on O (39% on O1 and 33% on O2) and 27% on Sr; and the lowest mode of the waves that double the cell, at Z, is 38 cm⁻¹, moving the atoms mostly perpendicular to c, with 48% of its kinetic energy on Sr, 26% on O (11% on O1) and 26% on Sn. Under 40 cm⁻¹ the fit can be off by tens of cm⁻¹, and can hide a weak instability.", "At 300 K its phonons are strongly damped. Heat then also shifts their frequencies, which is left out, and can change the value by a third or more.", "A separate calculation of its harmonic spectrum, by frozen waves, found no imaginary mode at its own wavevectors.", "The remaining notes are on the crystal's structure and ground state.", "The crystal's relaxation began in space group Pccn with 28 atoms in the primitive cell, and ended within 0.03 Å of the higher symmetry of space group P4_2/ncm."]}, "run_times": {"this_property": ["Drawing of randomly displaced supercells: 2 s on 4 vCPUs (AMD EPYC).", "r²SCAN single point, 48 runs: from 8 s (112 atoms, 2 k-points) to 44 s (140 atoms, 6 k-points) on 16 vCPUs (AMD EPYC), summing to 14 min.", "r²SCAN single point, 6 runs (84 atoms, 2 k-points): 16 to 20 s each on 4 vCPUs (AMD EPYC), summing to 1.8 min.", "r²SCAN DFPT permittivity and Born charges with their ground state (28 atoms, 24 k-points, further k-points of its own for the field's response): 42 s on 16 vCPUs (AMD EPYC).", "phono3py and FourPhonon, phonon Boltzmann transport with three-phonon scattering and randomly sampled four-phonon processes, after a fit of force constants to given forces (28 atoms, 243 three-phonon q-points): 6.3 min on 16 vCPUs (AMD EPYC).", "Together these used 5.9 vCPU-hours."]}}